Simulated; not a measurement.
{"formula": "Sc2VO5", "space_group": "C2", "property": "refractive index and optical absorption", "method": {"name": "r²SCAN+U by independent particles, moved to HSE06's gap, without excitons, local fields, phonons or spin–orbit coupling", "program": "dft", "known_error": "We have no test on magnets, and in our tests on 54 other crystals with direct gaps over 1.2 eV, it missed the refractive index measured below the gap by 3% on average."}, "notes": ["HSE06 can hold up moments and open a false gap in a compound that is really a metal, as many with one d electron or a mixed valence are.", "The onsets share the error of HSE06's gap. In our tests on seven magnetic oxides of Ti or V, HSE06's gap was 0.9 to 2.2 eV wider than the measured one.", "Coordinates of k are in the reciprocal axes of the conventional cell.", "The remaining notes are on the crystal's structure and ground state.", "In our tests on oxides, the gap in r²SCAN with a U missed measured ones by 0.5 eV on average, and was about as often too wide as too narrow.", "r²SCAN+U can choose the wrong magnetic order, or give one to a crystal that really has none.", "With a U, an order of the d orbitals can distort a crystal far more than it really does."], "caution": "Some of these results are doubtful; see the notes after them.", "values": {"refractive_index_at_long_wavelengths": 2.17, "electronic_permittivity": 4.69, "refractive_index_at_589_nm": 2.26, "refractive_index_at_589_nm_by_polarisation": {"at 40° from a": 2.2, "at 40° from c": 2.27, "along b": 2.31}, "birefringence_at_long_wavelengths": 0.084, "birefringence_at_589_nm": 0.118, "abbe_number": null, "onset_of_direct_absorption_at_1_per_μm_eV": 2.39, "onset_above_band_gap_eV": 0.24, "onset_of_direct_absorption_at_10_per_μm_eV": 4.49, "direct_absorption_at_589_nm_per_μm": 0, "efficiency_of_an_ideal_solar_cell_0.5_μm_thick_by_direct_absorption_percent": 10.9}, "structure": {"cell": {"a": 10.968, "b": 14.589, "c": 11.028, "beta": 90.36}, "sites": [["Sc", "4c", 0.0213, 0, 0.3473], ["Sc", "4c", 0.0244, 0.4995, 0.8447], ["Sc", "4c", 0.0767, 0.334, 0.3758], ["Sc", "4c", 0.0771, 0.8344, 0.8736], ["Sc", "4c", 0.1241, 0.814, 0.5765], ["Sc", "4c", 0.1268, 0.3182, 0.0796], ["Sc", "4c", 0.1546, 0.6525, 0.0223], ["Sc", "4c", 0.1577, 0.1501, 0.527], ["Sc", "4c", 0.2412, 0.0047, 0.7832], ["Sc", "4c", 0.2482, 0.6344, 0.7485], ["V", "4c", 0.0524, 0.1598, 0.8457], ["V", "4c", 0.0547, 0.6568, 0.3444], ["V", "4c", 0.1508, 0.9909, 0.0599], ["V", "4c", 0.1556, 0.4897, 0.5517], ["V", "4c", 0.2487, 0.8252, 0.249], ["O", "2a", 0, 0.214, 0], ["O", "2a", 0, 0.402, 0], ["O", "2a", 0, 0.5755, 0], ["O", "2a", 0, 0.7486, 0], ["O", "2a", 0, 0.9338, 0], ["O", "2b", 0, 0.0769, 0.5], ["O", "2b", 0, 0.2488, 0.5], ["O", "2b", 0, 0.4369, 0.5], ["O", "2b", 0, 0.7138, 0.5], ["O", "2b", 0, 0.9015, 0.5], ["O", "4c", 0.0268, 0.25, 0.2265], ["O", "4c", 0.0323, 0.7448, 0.7247], ["O", "4c", 0.0768, 0.0752, 0.1802], ["O", "4c", 0.0779, 0.5705, 0.6734], ["O", "4c", 0.1117, 0.416, 0.2283], ["O", "4c", 0.114, 0.9129, 0.719], ["O", "4c", 0.1164, 0.6012, 0.1967], ["O", "4c", 0.1197, 0.099, 0.6993], ["O", "4c", 0.128, 0.8937, 0.2068], ["O", "4c", 0.1334, 0.3956, 0.7065], ["O", "4c", 0.1639, 0.581, 0.4315], ["O", "4c", 0.1692, 0.0859, 0.9264], ["O", "4c", 0.1964, 0.0465, 0.3886], ["O", "4c", 0.1957, 0.5475, 0.886], ["O", "4c", 0.2074, 0.7525, 0.3661], ["O", "4c", 0.2095, 0.2604, 0.8738], ["O", "4c", 0.223, 0.2335, 0.3849], ["O", "4c", 0.2236, 0.7338, 0.8825], ["O", "4c", 0.2259, 0.4007, 0.4735], ["O", "4c", 0.227, 0.911, 0.9407]], "relaxed_in": "r²SCAN+U (U = 1 eV on V)", "starting_structure": "a measured one from the Crystallography Open Database"}, "ground_state": {"method": "r²SCAN+U", "program": "dft", "energy_above_hull_meV_per_atom": 0, "magnetic_order": "antiferromagnetic"}, "notes_on_the_results": {"notes": ["Every transition is moved up by 1.27 eV, which makes the least direct gap 2.17 eV, as in HSE06. The band gap in HSE06 is 2.15 eV, and without phonons nothing is absorbed between the two.", "The transition across r²SCAN+U's least direct gap, at the zone-boundary point k = (0, 1, 0), is forbidden or nearly so: its Kane energy 2|p|²/m is under 0.01 eV. No transition at that point up to 3.0 eV higher has a mean Kane energy of 1 eV.", "Some polarisation reaches 1 per μm at 2.38 eV, and at 2.65 eV all of them do, a spread of 0.27 eV. The first polarisation lies along b and the last at 20° from a, 90° apart. In between, the strongest absorption falls back to 1.6 per μm, at 2.62 eV.", "Up to 9 eV, the mean ε₂, smoothed, has a peak of 0.48 at 2.5 eV.", "The mean index doesn't rise from 656 nm to 486, where it is 2.23 and 2.12, so it has no Abbe number.", "Sunlight (AM1.5G) offers 11.5 mA/cm² above the band gap of 2.15 eV, of which a film 500 nm thick on a mirror, with no reflection at its front, absorbs 6.4. With only the radiative loss of a perfect absorber with that gap, a film's efficiency would be 10.9%. That is as uncertain as the absorption near the edge.", "The shift exceeds the gap that it corrects, so the strength of the absorption near the edge is uncertain. Where that absorption is strong, the index is uncertain too, even at long wavelengths. In a magnet one shift for all transitions is crude, and those within an ion's own shell, which colour many such crystals, are missing.", "The remaining notes are on the crystal's structure and ground state.", "The crystal's relaxation began in space group I-4 with 40 atoms in the primitive cell, and didn't keep that symmetry.", "Against the structure on which the magnetic orders were first compared, the lowest one's relaxation shifts atoms by up to 0.41 Å."]}, "run_times": {"this_property": ["HSE06 single point with band energies (80 atoms, 8 k-points, bands at 2 k-points, spin-polarised): 35 min on 32 vCPUs (AMD EPYC).", "r²SCAN+U single point with independent-particle optics (80 atoms, 48 k-points, 355 empty bands, spin-polarised): 2.2 h on 32 vCPUs (AMD EPYC).", "r²SCAN+U single point with independent-particle optics (80 atoms, 48 k-points, 1 k-point for the optics, 247 empty bands, spin-polarised): 48 min on 16 vCPUs (Intel Xeon).", "Together these used 101 vCPU-hours."]}}